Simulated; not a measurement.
{"formula": "EuNbO3", "space_group": "Imma", "property": "electric field gradients and quadrupole couplings", "method": {"name": "r²SCAN", "program": "dft", "known_error": "In our tests on 74 crystals, none a known magnet or with a U, 83 quadrupole couplings lay typically 10% from the measured ones, but small ones can be far off, and in four salts with nearly degenerate d orbitals Fe's Mössbauer splittings were mostly 1.6 to 3 times too large."}, "notes": ["The gradients are for atoms at rest. Vzz is the tensor's principal value of largest size. A coupling is the size of eQVzz/h, for the isotope's tabulated quadrupole moment Q (Stone, IAEA, INDC(NDS)-0833, 2021). A site's number counts its element's sites in the structure's order.", "Spin–orbit coupling is left out, which can move the gradients at and beside Eu. In our tests it moved some heavy elements' by next to nothing, and Bi's in Bi₂Se₃ by over half.", "We haven't compared a gradient at Eu with measurement, so the known error doesn't cover it.", "The gradients are those of the magnetic state, whose order, uneven filling of the orbitals or slight distortion can give a site a gradient or an asymmetry that the structure's symmetry forbids. Where it makes a site's atoms differ, the largest is given. An NQR line leaves out the hyperfine field of that order, which would split it.", "The remaining notes are on the crystal's structure and ground state.", "r²SCAN puts Eu's filled 4f levels too high, which narrows the gap of a compound of divalent Eu or closes it, and its volume can be 5% too small.", "Without a U, r²SCAN can turn an insulating oxide or halide with moments into a metal.", "r²SCAN can choose the wrong magnetic order in a metal."], "caution": "Some of these results are doubtful; see the notes after them.", "values": {"sites": {"Eu": {"Vzz_1e21_V_per_m2": -6.3, "asymmetry": 0.48, "isotope": "151Eu", "quadrupole_coupling_size_MHz": 137, "highest_NQR_line_MHz": 39.6}, "Nb": {"Vzz_1e21_V_per_m2": -0.64, "asymmetry": 0.23, "Vzz_axis": "at 46° to its shortest bond (to O)", "isotope": "93Nb", "quadrupole_coupling_size_MHz": 4.96, "highest_NQR_line_MHz": 0.823}, "O1": {"Vzz_1e21_V_per_m2": 0.85, "asymmetry": 0.51, "isotope": "17O", "quadrupole_coupling_size_MHz": 0.524, "highest_NQR_line_MHz": 0.15}, "O2": {"Vzz_1e21_V_per_m2": 0.37, "asymmetry": 0.94, "isotope": "17O", "quadrupole_coupling_size_MHz": 0.231, "highest_NQR_line_MHz": 0.062}}}, "structure": {"cell": {"a": 5.668, "b": 7.99, "c": 5.722}, "sites": [["Eu", "4e", 0, 0.25, 0.4931], ["Nb", "4a", 0, 0, 0], ["O", "4e", 0, 0.25, 0.9363], ["O", "8g", 0.25, 0.0339, 0.25]], "relaxed_in": "r²SCAN", "starting_structure": "a measured one from the Crystallography Open Database"}, "ground_state": {"method": "r²SCAN", "program": "dft", "energy_above_hull_meV_per_atom": 22, "magnetic_order": "ferromagnetic", "kind_of_order_is_decided_in_this_method": false}, "notes_on_the_results": {"notes": ["At Nb, a coarser mesh of k-points changes the gradient by 5%.", "By Löwdin's projections, Nb's d orbitals hold 3.41 electrons, and dxy + dx²−y² − (dxz + dyz)/2 − dz² is +0.02, with z along the axis of Vzz. These counts move charge from anions to cations, so they compare only between sites with like neighbours, and to about 0.03 electron. A positive imbalance makes Vzz more positive, but uneven p orbitals, which aren't counted, often outweigh it.", "At Eu, O1 and O2, a coarser mesh of k-points may change the gradient by up to a quarter, or by 0.04 × 10²¹ V/m² where it is small.", "Where the asymmetry is near 1, Vzz's sign and axis say little.", "The remaining notes are on the crystal's structure and ground state.", "The magnetic order is undecided, since the lowest states are too close to rank with confidence."]}, "run_times": {"this_property": ["r²SCAN single point with electric field gradients, 2 runs (10 atoms, spin-polarised): 45 s (11×11×11 k-mesh) and 91 s (15×15×15 k-mesh) on 16 vCPUs (AMD EPYC).", "r²SCAN single point (10 atoms, 864 k-points, spin-polarised): 44 s on 16 vCPUs (AMD EPYC).", "Together these used 48 vCPU-minutes."]}}